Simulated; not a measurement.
{"formula": "C2H5NaO6P2Zn", "space_group": "P2_1/c", "property": "orbital make-up of the electronic states", "method": {"name": "r²SCAN+rVV10, with Löwdin's projections of the states", "program": "our DFT code", "known_error": "In our tests on 61 crystals, our DFT code and VASP agreed within 0.05 eV on a centre and 1 point on a share nine times in ten, but another choice of orbitals often changes a share by 10 to 60% of itself, and typically moves a centre by 0.1 eV, or by 0.3 for an early metal's d and 0.7 for a metal's p."}, "notes": ["Our DFT code projects the states on free atoms' orbitals, made orthogonal by Löwdin's method, and our own script averages over energy, so counts and shares are approximate.", "A shell's centre is the mean energy of the middle 80% of its filled states, over all its element's atoms, and its marks are the means around their 10% and 90% points. Its count includes its share of the bonds, so a formally empty shell has one too.", "What a shell has below the lowest energy that is counted, as in the 2s bands of N, O and F, is left out, so its count can be short.", "In our tests against measurement (in arXiv:1505.05245 and arXiv:2007.11150), r²SCAN put the d states of Zn and Cd 1.6 to 3.2 eV too high.", "Energies are from the valence-band top, and states are counted down to −12 eV, or −17 for Zn 3d. A shell may have gaps between its marks, so its centre is a mean and needn't be a level. Weight in a distant band can pull a mark far out, and the centre too.", "The shares of the highest filled and the lowest empty state are means over any states that are degenerate with them. Those within 0.3 eV can differ, since a flatter band nearby can outweigh that state.", "The remaining notes are on the crystal's structure and ground state.", "The gap in r²SCAN+rVV10 is typically 20 to 30% too narrow, by our tests."], "caution": "Some of these results are doubtful; see the notes after them.", "structure": {"cell": {"a": 5.235, "b": 16.1, "c": 9.866, "beta": 120.79}, "sites": [["Na", "4e", 0.2431, 0.1501, 0.3197], ["Zn", "4e", 0.4801, 0.6882, 0.3931], ["H", "4e", 0.0944, 0.5623, 0.5933], ["H", "4e", 0.2216, 0.6097, 0.7775], ["H", "4e", 0.2348, 0.5122, 0.9753], ["H", "4e", 0.2665, 0.1233, 0.675], ["H", "4e", 0.3825, 0.093, 0.869], ["C", "4e", 0.2525, 0.6078, 0.6759], ["C", "4e", 0.4265, 0.0842, 0.7727], ["P", "4e", 0.1563, 0.7082, 0.5811], ["P", "4e", 0.3345, 0.5231, 0.2192], ["O", "4e", 0.0152, 0.5382, 0.1723], ["O", "4e", 0.1478, 0.2355, 0.9459], ["O", "4e", 0.1476, 0.7005, 0.4231], ["O", "4e", 0.3802, 0.5425, 0.0753], ["O", "4e", 0.3987, 0.7309, 0.19], ["O", "4e", 0.4336, 0.0756, 0.1447]], "relaxed_in": "r²SCAN+rVV10", "starting_structure": "a measured one from the Crystallography Open Database"}, "values": {"filled_shells": {"Zn 3d": {"electrons_per_atom": 9.9, "centre_eV": -3.82, "lower_mark_eV": -5.4, "upper_mark_eV": -1.6}, "H 1s": {"electrons_per_atom": 0.6, "centre_eV": -4.75, "lower_mark_eV": -9.7, "upper_mark_eV": -1.8}, "C 2p": {"electrons_per_atom": 3.4, "centre_eV": -3.77, "lower_mark_eV": -7.1, "upper_mark_eV": -0.9}, "P 3p": {"electrons_per_atom": 1.3, "centre_eV": -4.9, "lower_mark_eV": -8.6, "upper_mark_eV": -2.2}, "O 2p": {"electrons_per_atom": 5.1, "centre_eV": -2.6, "lower_mark_eV": -6.4, "upper_mark_eV": -0.4}}, "shares_within_0.3_eV_of_the_valence_band_top_percent": {"O 2p": 73, "C 2p": 15, "Zn 3d": 5, "H 1s": 1, "P 3p": 1, "the rest": 5}, "shares_within_0.3_eV_of_the_conduction_band_bottom_percent": {"H 1s": 7, "O 2p": 5, "C 2p": 3, "P 3p": 2, "the rest": 83}, "shares_of_the_highest_filled_state_percent": {"O 2p": 59, "C 2p": 26, "Zn 3d": 5, "H 1s": 3, "P 3p": 2, "the rest": 6}, "shares_of_the_lowest_empty_state_percent": {"H 1s": 7, "O 2p": 4, "C 2p": 3, "P 3p": 2, "the rest": 84}}, "ground_state": {"method": "r²SCAN+rVV10", "program": "our DFT code", "energy_above_hull_meV_per_atom": 30, "magnetic_order": "none"}, "notes_on_the_results": {"notes": ["The rest of the states lies in shells that aren't named, such as most elements' outer s, or in no orbital, as between the atoms. At the conduction-band bottom it is so large that the named shells are a poor description. Most metals' empty p shells aren't projected on, so their neighbours' counts and shares take in part of that weight."]}, "run_times": {"this_property": ["Our DFT code, r²SCAN+rVV10 single point with density of states (68 atoms, 45 k-points, 308-point k-mesh for the density of states): 2.4 min on 16 vCPUs (AMD EPYC)."]}}